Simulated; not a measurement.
{"formula": "Cu2ZrS3", "space_group": "C2/m", "property": "elastic stiffness", "method": {"name": "r²SCAN, from the stresses under strains of about 1% with the atoms relaxed, at 0 K", "program": "dft", "known_error": "In our tests of r²SCAN on semiconductors and insulators without moments, the bulk modulus was typically 6% from the measured one (167 crystals), and the shear modulus 4%, mostly too high (57)."}, "notes": ["The constants are the independent ones, in Voigt's notation, with x along a and y in the plane of a and b.", "The first three moduli are a polycrystal's, as Hill's means of Reuss's and Voigt's bounds, and they give the sound speeds and the Debye temperature. The hydrostatic bulk modulus is a single crystal's, in the limit of zero pressure. The minimum conductivity is Cahill's estimate of what vibrations alone would carry in the same solid fully disordered, at high temperature, and isn't the crystal's.", "An elastically stable crystal can still have unstable vibrations.", "The remaining notes are on the crystal's structure and ground state.", "r²SCAN puts Cu's and Ag's filled d levels too high, so such a compound's gap is typically 0.6 to 1.1 eV too narrow, and can close."], "values": {"bulk_modulus_GPa": 56.6, "shear_modulus_GPa": 23.2, "young_modulus_GPa": 61.2, "poisson_ratio": 0.32, "elastically_stable": true, "elastic_constants_GPa": {"C11": 125, "C12": 44.9, "C13": 44.3, "C22": 130, "C23": 37.9, "C33": 71.0, "C44": 11.7, "C55": 28.8, "C66": 22.2, "C15": 22.2, "C25": 13.9, "C35": 16.8, "C46": 1.5}, "density_g_per_cm3": 4.62, "hydrostatic_bulk_modulus_GPa": 48.6, "bulk_modulus_bounds_GPa": [48.6, 64.5], "shear_modulus_bounds_GPa": [20.5, 25.8], "universal_anisotropy_index": 1.6, "bulk_over_shear_modulus": 2.44, "young_moduli_along_x_y_z_GPa": [88.9, 105, 48.6], "linear_compressibilities_along_x_y_z_per_TPa": [4.48, 3.93, 12.1], "longitudinal_sound_speed_km_per_s": 4.35, "transverse_sound_speed_km_per_s": 2.24, "mean_sound_speed_km_per_s": 2.51, "debye_temperature_K": 281, "minimum_lattice_thermal_conductivity_W_per_m_K": 0.69}, "structure": {"cell": {"a": 18.427, "b": 3.754, "c": 6.569, "beta": 95.94}, "sites": [["Cu", "4i", 0.043, 0, 0.1742], ["Cu", "4i", 0.2959, 0, 0.5403], ["Zr", "4i", 0.3507, 0, 0.9608], ["S", "4i", 0.0841, 0, 0.8429], ["S", "4i", 0.2429, 0, 0.2193], ["S", "4i", 0.4158, 0, 0.6529]], "relaxed_in": "r²SCAN", "starting_structure": "a calculated one from the Alexandria database"}, "ground_state": {"method": "r²SCAN", "program": "dft", "energy_above_hull_meV_per_atom": 0, "magnetic_order": "none"}, "run_times": {"this_property": ["r²SCAN relaxation in a fixed cell for the elastic constants, 9 runs (12 atoms, 288 k-points): from 15 s (2 steps) to 66 s (5 steps) on 16 vCPUs (AMD EPYC), summing to 5.5 min.", "r²SCAN single point for the elastic constants (12 atoms, 288 k-points): 12 s on 16 vCPUs (AMD EPYC).", "Together these used 92 vCPU-minutes."]}}